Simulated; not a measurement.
{"reaction": "Mg(NEt2)2 → Mg(NHEt)(NEt2) + C2H4", "what": "Loss of an alkene from NEt2 in bis(diethylamido)magnesium, in the gas", "ligands": {"NEt2": "diethylamido", "NHEt": "ethylamido"}, "about": "Each species is calculated as one uncharged molecule in vacuum, in its lowest form found, whatever its form in a real solid, liquid or vapour. Molecules are chosen to fill series, and some have never been made.", "series": ["Loss of an alkene from NEt2 in M(NEt2)2, in the gas", "Loss of an alkene from X in MgX2, in the gas"], "method": {"program": "The DFT code, in Gaussian basis sets, with all electrons and scalar relativity (X2C).", "structures": "Shapes, conformers and spins were searched with the learned potential OrbMol-v2. The lowest few of each spin were then relaxed in PBE0-D3(BJ), which also gave the harmonic vibrations. That used x2c-TZVPPall on C and H, and the energies' basis on other atoms.", "energies": "Single points on those structures, each with a search for lower electronic states, in x2c-TZVPPall (quadruple zeta from K on) with added diffuse functions, and with no counterpoise correction. Open shells are unrestricted, and so is a singlet where that lowers it. Each species has the spin that is lowest in ωB97M-V, which is the main method. ωB97M(2) is a double hybrid.", "CCSD(T)": "On restricted Hartree–Fock orbitals, in x2c-TZVPPall, plus MP2's change on going to x2c-QZVPPall with added diffuse functions. Hf to Hg instead have cc-pwCVTZ-PP and cc-pwCVQZ-PP, with core potentials. The valence is correlated, with any shells just under it, and the rest is frozen. It isn't extrapolated to a complete basis.", "thermal_terms": "An ideal gas at 1 bar, of rigid rotors with PBE0-D3(BJ)'s unscaled harmonic vibrations. The entropy of modes under about 100 cm⁻¹ is damped by Grimme's formula. Only one conformer counts, so entropies and free energies of floppy molecules are rough. All the methods share these terms, and the spin–orbit shift.", "charges_and_bond_orders": "Intrinsic charges and spin populations come from the DFT code's own form of intrinsic atomic orbitals, and bond orders are Wiberg–Mayer indices in similar orbitals.", "spin_orbit_coupling": "Only degenerate radicals' first-order lowering is counted, from their PBE0 orbitals, or for a free atom from the DFT code's built-in PBE atom."}, "check_against_measurements": "This kind of step is unchecked, as the check had no such case. On 16 measured enthalpies of reductive elimination (of H2, CH4, SiH4 or a halogen, mostly from groups 13 and 14), ωB97M-V is off by a mean of 11 kJ/mol (3.7%), and passes the marks that were set beforehand.", "check_of_the_search": "Of 139 random reactions that were searched again, with 2.5 times the effort and other random starts, 0 of 263 species and 2 of 32 saddles came out over 4 kJ/mol lower. The largest fall in a barrier was 41 kJ/mol (13%). The reaction enthalpies moved by a mean of 0.1 kJ/mol (0.04%). That leaves out 1 whose repeat hadn't ended.", "products_less_reactants": {"enthalpy_at_298_K_kJ_per_mol": {"ωB97M-V": 83.8, "PBE0-D3(BJ)": 99.8, "r²SCAN-D4": 90.7, "ωB97M(2)": 86.1, "CCSD(T)": 80.8}, "agreement": "The 5 values agree on its sign. They span 19 kJ/mol, or 23% of ωB97M-V's.", "its_parts_kJ_per_mol": {"ωB97M-V electronic energy": 93.1, "spin–orbit shift": 0.0, "PBE0-D3(BJ) zero-point energy": -12.5, "heating to 298 K": 3.2}, "PBE0-D3(BJ)_entropy_at_298_K_J_per_mol_K": 178, "ωB97M-V_Gibbs_energy_at_1_bar_kJ_per_mol": {"298 K": 31, "500 K": -6, "700 K": -43}, "D3(BJ)_dispersion's_part_of_PBE0's_value_kJ_per_mol": 12.4}, "barrier": {"path": "One step, in the reactant's spin, in which a hydrogen moves from the alkyl group's second carbon to the ligand's donor atom, whose bond to that group breaks. No other mechanism was searched, and one may be faster.", "no_result": "In 32 tries the learned potential OrbMol-v2 found no saddle point that joins these reactants and products. That doesn't show that there is none."}, "species": [{"species": "Mg(NEt2)2", "name": "bis(diethylamido)magnesium", "formula": "C8H20MgN2", "spin": "singlet", "starts_relaxed": {"by the learned potential": 72, "by DFT, until clearly higher": 2}, "in_PBE0-D3(BJ)": {"bonds_to_the_centre": [{"ligand": "NEt2", "count": 2, "distances_Å": {"Mg–N": 1.909}, "bond_order": 0.39, "relaxed_force_constant_N_per_m": 251, "ligand's_intrinsic_charge_e": -0.79}], "angles_degrees": {"N–Mg–N": [180]}, "centre's_charge_e": {"intrinsic": 1.58, "Bader": 1.68}, "dipole_moment_D": 0.0, "highest_filled_level_eV": -5.26, "orbital_gap_eV": 4.88, "zero_point_energy_kJ_per_mol": 720.4, "entropy_at_298_K_J_per_mol_K": 525, "strongest_harmonic_infrared_bands_[cm⁻¹,km/mol]": [[1227, 355], [2921, 331], [2925, 544], [3010, 145], [3070, 144]], "atoms_Å": "Mg 0.000 0.000 0.000; C -1.772 1.587 1.885; C -0.408 2.248 1.867; N 0.495 1.547 1.003; C 1.806 2.127 0.965; C 2.714 1.362 0.024; H -2.477 2.116 2.527; H -2.207 1.562 0.879; H -1.701 0.559 2.260; H -0.022 2.291 2.901; H -0.528 3.301 1.555; H 1.769 3.182 0.642; H 2.267 2.144 1.969; H 2.323 1.387 -1.000; H 2.808 0.315 0.336; H 3.721 1.780 -0.006; C -0.185 -0.226 -3.022; C -0.567 -1.569 -2.434; N -0.495 -1.547 -1.003; C -0.831 -2.804 -0.400; C -0.758 -2.722 1.111; H -0.249 -0.220 -4.111; H -0.850 0.565 -2.655; H 0.846 0.036 -2.756; H 0.098 -2.343 -2.858; H -1.582 -1.833 -2.782; H -0.157 -3.609 -0.745; H -1.847 -3.128 -0.689; H 0.250 -2.441 1.439; H -0.997 -3.674 1.587; H -1.469 -1.981 1.495"}}, {"species": "Mg(NHEt)(NEt2)", "name": "(diethylamido)(ethylamido)magnesium", "formula": "C6H16MgN2", "spin": "singlet", "starts_relaxed": {"by the learned potential": 44, "by DFT, until clearly higher": 2}, "in_PBE0-D3(BJ)": {"bonds_to_the_centre": [{"ligand": "NHEt", "count": 1, "distances_Å": {"Mg–N": 1.899}, "bond_order": 0.42, "relaxed_force_constant_N_per_m": 260, "ligand's_intrinsic_charge_e": -0.79}, {"ligand": "NEt2", "count": 1, "distances_Å": {"Mg–N": 1.909}, "bond_order": 0.39, "relaxed_force_constant_N_per_m": 251, "ligand's_intrinsic_charge_e": -0.79}], "angles_degrees": {"N–Mg–N": [178]}, "centre's_charge_e": {"intrinsic": 1.59, "Bader": 1.68}, "dipole_moment_D": 0.12, "highest_filled_level_eV": -5.31, "orbital_gap_eV": 4.83, "zero_point_energy_kJ_per_mol": 573.7, "entropy_at_298_K_J_per_mol_K": 484, "strongest_harmonic_infrared_bands_[cm⁻¹,km/mol]": [[1225, 174], [2922, 169], [2927, 262], [2955, 123], [3121, 101]], "atoms_Å": "Mg 0.000 0.000 0.000; C 0.731 -2.898 0.105; C 1.800 -2.210 -0.720; N 1.531 -0.794 -0.796; H -0.261 -2.750 -0.342; H 0.715 -2.500 1.128; H 0.889 -3.974 0.181; H 2.777 -2.423 -0.260; H 1.824 -2.684 -1.713; H 2.244 -0.315 -1.324; C -0.577 0.362 2.957; C -1.712 1.002 2.184; N -1.521 0.859 0.770; C -2.585 1.427 -0.005; C -2.335 1.251 -1.489; H -0.520 -0.713 2.747; H 0.384 0.820 2.693; H -0.699 0.473 4.035; H -1.786 2.065 2.475; H -2.664 0.542 2.508; H -3.556 0.965 0.248; H -2.708 2.504 0.210; H -3.137 1.675 -2.094; H -2.259 0.189 -1.749; H -1.406 1.750 -1.790"}}, {"species": "C2H4", "name": "ethylene", "formula": "C2H4", "smiles": "C=C", "spin": "singlet"}], "run_times": ["search over shapes, conformers and spins, with the learned potential OrbMol-v2, 3 runs (6 to 31 atoms): 14 to 329 s each on 4 vCPUs (AMD EPYC).", "PBE0-D3(BJ) relaxations and vibrations, in the DFT code (31 atoms): 196 s on 16 vCPUs (AMD EPYC).", "single points in four functionals, with PBE0's charges and bond orders, in the DFT code (31 atoms): 127 s on 16 vCPUs (AMD EPYC).", "PBE0-D3(BJ) relaxations and vibrations, in the DFT code (25 atoms): 221 s on 8 vCPUs (AMD EPYC).", "single points in four functionals, with PBE0's charges and bond orders, in the DFT code (25 atoms): 172 s on 8 vCPUs (AMD EPYC).", "PBE0-D3(BJ) relaxations and vibrations, in the DFT code (6 atoms): 10 s on 4 vCPUs (AMD EPYC).", "single points in four functionals, with PBE0's charges and bond orders, in the DFT code (6 atoms): 17 s on 4 vCPUs (AMD EPYC).", "CCSD(T) in a triple-zeta basis, and MP2 in a quadruple-zeta one, in the DFT code (31 atoms): 51 s on one H200.", "CCSD(T) in a triple-zeta basis, and MP2 in a quadruple-zeta one, in the DFT code (25 atoms): 647 s on 32 vCPUs (Intel Xeon).", "CCSD(T) in a triple-zeta basis, and MP2 in a quadruple-zeta one, in the DFT code (6 atoms): 5 s on 4 vCPUs (AMD EPYC).", "search for the saddle point, with the learned potential OrbMol-v2 (31 atoms): 802 s on 4 vCPUs (AMD EPYC)."]}